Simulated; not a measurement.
{"formula": "C12H12Cu3N8", "space_group": "P-1", "property": "relaxed structure and formation energy", "method": {"name": "r²SCAN+rVV10", "program": "dft", "known_error": "On molecular and organic crystals with hydrogen in our tests, none with a Hubbard U, it put 14 formation energies 0.1 eV per atom below their measured enthalpies, and made volumes 5% too small, on average. Its competing phases and elements may have used one too. Put on one zero, their energies agreed within 0.13 meV per atom in nine of ten, but about one magnetic run in fifty ended in another state."}, "notes": ["The hull is built from a list of measured and predicted phases of these elements, in the same method. Most of those were relaxed by a learned potential and then loosely by DFT, which in a few left the potential's cell as it was.", "In our tests the cohesive energies of 22 transition metals missed by 0.4 eV per atom on average, and a compound carries its elements' errors in proportion.", "The formation energy leaves out zero-point energy, which matters with so much hydrogen.", "An organic compound can lie far above the hull and still keep, since its bonds change only over high barriers.", "The groups are judged by their atoms' distances, and leave out bonds to metals.", "A label such as Cu1 counts that element's sites, in the structure's order.", "The formation energy is relative to fcc Cu, graphite, N₂ molecules and H₂ molecules.", "Our list of phases has no other structure of this formula, so none was compared.", "Without a U, the gap in r²SCAN+rVV10 of a compound with moments on an open d shell can be several times too narrow.", "r²SCAN+rVV10 can choose the wrong magnetic order, or give one to a crystal that really has none."], "caution": "Some of these results are doubtful; see the notes after them.", "values": {"formation_energy_eV_per_atom": 0.024, "energy_above_hull_meV_per_atom": 207, "cohesive_energy_eV_per_atom": 4.87, "band_gap_eV": 1.19, "gap_is_direct": false, "least_direct_gap_eV": 1.27, "density_g_per_cm3": 2.25, "volume_Å3_per_atom": 9.67, "magnetic_order": "ferromagnetic", "kind_of_order_is_decided_in_this_method": false, "net_moment_μB_per_formula_unit": 1.0, "covalent_groups_of_non_metals_per_formula_unit": {"C3H3N2": 4}, "dimensions_of_bonding": 2, "is_polar": false, "nearest_neighbours_Å": {"C–H": 1.08, "C–N": 1.34, "Cu–N": 1.84}, "neighbours": {"Cu1 and Cu2": "2 N at 1.84 to 1.85 Å (180° apart)", "Cu3": "4 N (2 at 1.98 and 2 at 2.00 Å) [CuN₄ square]", "C1, C2, C5 and C6": "1 H at 1.08 Å, 1 C at 1.37 Å and 1 N at 1.37 to 1.38 Å (C–C–N 108 to 109°)", "C3 and C4": "1 H at 1.08 Å and 2 N at 1.34 to 1.35 Å (N–C–N 113°)", "N1, N2, N3 and N4": "2 C at 1.34 to 1.38 Å (105 to 106° apart) and 1 Cu at 1.84 to 2.00 Å", "H1, H2, H3, H4, H5 and H6": "1 C at 1.08 Å"}, "shortest_distances_of_other_pairs_Å": {"Cu–Cu": 3.23}, "lowest_mixture_of_other_formulas": [{"formula": "C3H6N6", "space_group": "P2_1/c", "share_of_atoms": 0.429, "formation_energy_eV_per_atom": -0.23}, {"formula": "C", "share_of_atoms": 0.257}, {"formula": "NH3", "space_group": "P2_13", "share_of_atoms": 0.229, "formation_energy_eV_per_atom": -0.365, "structure_is_from": "the Materials Project"}, {"formula": "Cu", "share_of_atoms": 0.086}], "energy_above_that_mixture_meV_per_atom": 207}, "measured": ["Measured at 123 K: a = 5.537 Å, b = 6.715 Å, c = 10.044 Å, α = 105.55°, β = 90.04° and γ = 90.59° (Huang et al., Chemical communications (Cambridge, England), 2004; COD 7102626). The relaxed volume is 5.9% smaller. In the measured cell, the relaxed fractional coordinates put every atom but H within 0.10 Å of its measured place, and every H within 0.19 Å. A measured place of H is often rough, above all where it was found with X-rays, which hardly see H and put it too near the atom that it is bonded to.", "Measured: volume 10.28 Å³/atom (123 K, diffraction)."], "structure": {"cell": {"a": 5.426, "b": 6.462, "c": 10.017, "alpha": 105.51, "beta": 89.34, "gamma": 90.46}, "sites": [["Cu", "1a", 0, 0, 0], ["Cu", "1c", 0, 0.5, 0], ["Cu", "1f", 0.5, 0, 0.5], ["C", "2i", 0.0467, 0.4205, 0.7025], ["C", "2i", 0.0708, 0.6952, 0.4141], ["C", "2i", 0.2195, 0.9525, 0.7384], ["C", "2i", 0.2817, 0.7248, 0.236], ["C", "2i", 0.453, 0.8039, 0.8592], ["C", "2i", 0.435, 0.213, 0.2668], ["N", "2i", 0.0888, 0.5979, 0.1839], ["N", "2i", 0.2336, 0.9105, 0.8622], ["N", "2i", 0.2782, 0.7884, 0.3748], ["N", "2i", 0.4155, 0.8819, 0.6574], ["H", "2i", 0.0234, 0.7146, 0.5213], ["H", "2i", 0.0668, 0.0339, 0.7078], ["H", "2i", 0.217, 0.5101, 0.7127], ["H", "2i", 0.2623, 0.287, 0.3065], ["H", "2i", 0.4238, 0.7703, 0.173], ["H", "2i", 0.4856, 0.253, 0.0551]], "relaxed_in": "r²SCAN+rVV10", "before_relaxation": {"source": "a measured one from the Crystallography Open Database", "space_group": "P-1", "cell": {"a": 5.537, "b": 6.715, "c": 10.044, "alpha": 105.55, "beta": 90.04, "gamma": 90.59}, "sites": [["Cu", "1a", 0, 0, 0], ["Cu", "1c", 0, 0.5, 0], ["Cu", "1f", 0.5, 0, 0.5], ["C", "2i", 0.0306, 0.4243, 0.7015], ["C", "2i", 0.0849, 0.6915, 0.415], ["C", "2i", 0.223, 0.9632, 0.7411], ["C", "2i", 0.2791, 0.7298, 0.2371], ["C", "2i", 0.4419, 0.8051, 0.8568], ["C", "2i", 0.4484, 0.2074, 0.2663], ["N", "2i", 0.0941, 0.5995, 0.1851], ["N", "2i", 0.2299, 0.9147, 0.8615], ["N", "2i", 0.2801, 0.7931, 0.3756], ["N", "2i", 0.4128, 0.8935, 0.6596], ["H", "2i", 0.0321, 0.702, 0.5206], ["H", "2i", 0.0783, 0.0502, 0.7118], ["H", "2i", 0.1917, 0.5179, 0.7039], ["H", "2i", 0.2796, 0.2841, 0.3002], ["H", "2i", 0.4128, 0.7785, 0.1734], ["H", "2i", 0.4913, 0.2595, 0.0625]]}}, "notes_on_the_results": {"notes": ["DFT reaches this structure both by itself and after a learned potential has taken the relaxation's first steps. No distortion of lower symmetry was looked for, except any that an order of spins or orbitals brings, so the crystal may be unstable against one.", "The lowest orders that were compared lie within 1 meV per magnetic atom of each other, so in this method the crystal would order only below about 10 K, if at all, unless other pairs of spins couple more strongly.", "Its volume ends 6% smaller than in the measured structure from which it began. The calculation leaves out thermal and zero-point expansion.", "The strongest bonds, judged by their lengths, form layers, and the shortest contact between those is H–H at 2.30 Å. Between atoms other than H it is Cu–Cu at 3.23 Å.", "The magnetic order is undecided, since the lowest states are too close to rank with confidence.", "The band gap runs from the top of the valence bands at Γ in the majority spin to the bottom of the conduction bands at a point near k = (0.22, 0.33, 0.32) in the other. The least direct gap within one spin lies at the zone-boundary point k = (0.5, 0, 0.5). Here k is in the reciprocal axes of the conventional cell."]}, "run_times": {"relaxation_and_ground_state": ["The learned potential PET-MAD, first guess at the structure, which DFT may not use (35 atoms): 20 s on 4 vCPUs (Intel Xeon).", "r²SCAN+rVV10 single point, 15 runs: from 9 s (35 atoms, 36 k-points, light settings) to 59 s (70 atoms, 16 k-points, spin-polarised, light settings) on 16 vCPUs, summing to 4.2 min.", "r²SCAN+rVV10 relaxation, 6 runs (spin-polarised): from 14 s (35 atoms, 36 k-points, 2 steps) to 77 s (70 atoms, 72 k-points, 2 steps) on 16 vCPUs (AMD EPYC), summing to 3.5 min.", "r²SCAN+rVV10 single point with band energies, 2 runs (35 atoms, 144 k-points, spin-polarised): 45 s (bands at 44 k-points) and 49 s (bands at 141 k-points) on 16 vCPUs (AMD EPYC).", "Together these used 2.5 vCPU-hours."]}}